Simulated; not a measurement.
{"formula": "Hg3AsS4Br", "space_group": "P6_3mc", "property": "relaxed structure and ground state", "method": {"name": "vdW-DF-cx", "program": "VASP 6.6.1", "in_general": "The crystal is relaxed with density functional theory in VASP, a plane-wave PAW code, using vdW-DF-cx, a nonlocal van der Waals functional, with spin. DFT starts from a learned potential's guess (PET-MAD or PET-OMat) where that lies near the starting structure, and from the starting structure too where the guess goes far. A few collinear magnetic orders are tried wherever a moment survives, and the relaxation keeps the starting symmetry unless such an order lowers it. All this is at 0 K, for perfectly ordered crystals, without zero-point energy, spin–orbit coupling or a Hubbard U. VASP gives the energies, forces and stresses, and our own optimiser moves the atoms and the cell, with the stress corrected for the finite cutoff."}, "values": {"volume_Å3_per_atom": 24.63, "density_g_per_cm3": 6.63, "formation_energy_eV_per_atom": -0.221, "band_gap_eV": 1.38, "least_direct_gap_eV": 1.64, "magnetic_order": "none"}, "structure": {"cell": {"a": 7.471, "c": 9.171}, "sites": [["Hg", "6c", 0.4956, 0.5044, 0], ["As", "2a", 0, 0, 0.0177], ["S", "2b", "1/3", "2/3", 0.1431], ["S", "6c", 0.1488, 0.8512, 0.381], ["Br", "2b", "1/3", "2/3", 0.7227]], "relaxed_in": "vdW-DF-cx", "starting_structure": "a measured one from the Crystallography Open Database", "before_relaxation": {"space_group": "P6_3mc", "cell": {"a": 7.43, "c": 9.364}, "sites": [["Hg", "6c", 0.4954, 0.5046, 0], ["As", "2a", 0, 0, 0.018], ["S", "2b", "1/3", "2/3", 0.137], ["S", "6c", 0.1488, 0.8512, 0.3852], ["Br", "2b", "1/3", "2/3", 0.7216]]}}, "measured": ["Measured at an unlisted temperature: a = 7.430 Å and c = 9.364 Å (Inorganic Chemistry, 2000; COD 4321634). The relaxed volume is 1.0% smaller. In the measured cell, the relaxed fractional coordinates put every atom within 0.07 Å of its measured place."], "notes_on_the_results": {"notes": ["Relaxed Hg₃AsS₄Br: space group P6_3mc, 18 atoms in the primitive cell, 24.63 Å³ per atom, 6.63 g/cm³", "Neighbours: Hg has 3 S (1 at 2.48 and 2 at 2.55 Å) and 2 Br at 3.01 and 3.30 Å. As has 3 S at 2.30 Å [AsS₃ trigonal pyramid]. S1 has 3 Hg at 2.48 Å. S2 has 1 As at 2.30 Å and 2 Hg at 2.55 Å. Br has 6 Hg (3 at 3.01 and 3 at 3.30 Å). The shortest Hg–Hg distance is 3.64 Å.", "Formation energy: −0.221 eV per atom, from β-Hg (space group I4/mmm; vdW-DF-cx puts this form 13 meV per atom lower than α-Hg), grey As (space group R-3m), orthorhombic S₈ (space group Fddd) and solid Br₂ (space group Cmce).", "Magnetism: no moments survive from a start with parallel spins.", "Band gap (vdW-DF-cx): 1.38 eV, indirect, from a point near k = (0.21, 0.21, 0) to a point near k = (0, 0, 0.27). The least direct gap is 1.64 eV, at Γ. Here k is in the reciprocal axes of the conventional cell."]}, "run_times": {"this_calculation": ["The learned potential PET-MAD, first guess at the structure, which DFT may not use (18 atoms): 10 s on 4 vCPUs (AMD EPYC).", "VASP, vdW-DF-cx single point (18 atoms, 18 k-points, spin-polarised, light settings): 1.9 min on 32 vCPUs (Intel Xeon).", "The learned potential PET-OMat, finite-difference Hessian to precondition DFT's relaxation, 2 runs (18 atoms): 10 to 11 s each on 4 vCPUs (AMD EPYC).", "VASP, vdW-DF-cx relaxation, 2 runs (18 atoms): 4.0 min (4×4×4 k-mesh, 3 steps) and 9.0 min (18 k-points, 5 steps) on 32 vCPUs (Intel Xeon).", "VASP, vdW-DF-cx single point with band energies (18 atoms, 3×3×3 k-mesh, bands at 83 k-points): 3.8 min on 32 vCPUs (AMD EPYC).", "Together these used 10 vCPU-hours."]}}